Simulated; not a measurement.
{"formula": "Fe2RuGe", "space_group": "Pmmm", "property": "orbital make-up of the electronic states", "method": {"name": "r²SCAN, with Löwdin's projections of the states", "program": "our DFT code", "known_error": "In our tests on 61 crystals, our DFT code and VASP agreed within 0.05 eV on a centre and 1 point on a share nine times in ten, but another choice of orbitals often changes a share by 10 to 60% of itself, and typically moves a centre by 0.1 eV, or by 0.3 for an early metal's d and 0.7 for a metal's p."}, "notes": ["Our DFT code projects the states on free atoms' orbitals, made orthogonal by Löwdin's method, and our own script averages over energy, so counts and shares are approximate.", "A shell's centre is the mean energy of the middle 80% of its filled states, over all its element's atoms, and its marks are the means around their 10% and 90% points. Its count includes its share of the bonds, so a formally empty shell has one too.", "Energies are from the Fermi level, and states are counted down to −12 eV, or −17 for Ge 4s and Ge 4p. A shell may have gaps between its marks, so its centre is a mean and needn't be a level. Weight in a distant band can pull a mark far out, and the centre too.", "Densities of states are of both spins, and are converged to about 5%, except beside narrow peaks and in dips. Those at the Fermi level are averaged over about 0.1 eV, so beside a steep edge they take in its tail.", "The rest of the states lies in shells that aren't named, such as most elements' outer s, or in no orbital, as between the atoms. Most metals' empty p shells aren't projected on, so their neighbours' counts and shares take in part of that weight.", "The remaining notes are on the crystal's structure and ground state.", "r²SCAN puts the magnetic metals Cr, Fe and Co too low in energy beside many of their compounds, so one that has been made can seem unstable, most of all where that element is among its competing phases.", "r²SCAN can give a metal moments that are too large, or that the real one lacks, and can choose the wrong order."], "structure": {"cell": {"a": 2.997, "b": 4.039, "c": 4.228}, "sites": [["Fe", "1a", 0, 0, 0], ["Fe", "1f", 0.5, 0.5, 0], ["Ru", "1d", 0.5, 0, 0.5], ["Ge", "1g", 0, 0.5, 0.5]], "relaxed_in": "r²SCAN", "starting_structure": "a calculated one from the Alexandria database"}, "values": {"filled_shells": {"Fe 3d": {"electrons_per_atom": 6.7, "centre_eV": -2.8, "lower_mark_eV": -4.9, "upper_mark_eV": -0.8}, "Ru 4d": {"electrons_per_atom": 7.5, "centre_eV": -3.02, "lower_mark_eV": -5.7, "upper_mark_eV": -0.9}, "Ge 4s": {"electrons_per_atom": 1.3, "centre_eV": -10.13, "lower_mark_eV": -11.7, "upper_mark_eV": -5.3}, "Ge 4p": {"electrons_per_atom": 3.0, "centre_eV": -4.78, "lower_mark_eV": -7.3, "upper_mark_eV": -1.7}}, "states_at_the_fermi_level_per_eV_per_atom": 0.46, "mean_states_per_eV_per_atom_in_ranges_from_the_fermi_level": {"−1.5 to 0 eV": 0.81, "−0.3 to 0 eV": 0.61, "0 to 0.3 eV": 0.43, "0 to 1.5 eV": 0.61}, "shares_at_the_fermi_level_percent": {"Fe 3d": 51, "Ru 4d": 31, "Ge 4p": 10, "Ge 4s": 2, "the rest": 6}, "states_at_the_fermi_level_per_eV_per_atom_of_its_element": {"Fe 3d": 0.48, "Ru 4d": 0.58, "Ge 4s": 0.029, "Ge 4p": 0.18}}, "ground_state": {"method": "r²SCAN", "program": "our DFT code", "energy_above_hull_meV_per_atom": 98, "magnetic_order": "antiferromagnetic"}, "notes_on_the_results": {"notes": ["Within 1.5 eV of the Fermi level the density of states, per eV and atom and averaged over about 0.1 eV, is highest (1.35) at −1.05 eV. It stays above half of that from −1.28 to −0.18 eV. Within 1.5 eV of the Fermi level it is lowest (0.40) at +0.10 eV."]}, "run_times": {"this_property": ["Our DFT code, r²SCAN single point with density of states (8 atoms, 540 k-points, 2,816-point k-mesh for the density of states, spin-polarised): 41 s on 16 vCPUs (Intel Xeon)."]}}